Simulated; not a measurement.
{"formula": "BiGa2OF7", "space_group": "Imm2", "property": "effective masses", "method": {"name": "r²SCAN without spin–orbit coupling or phonons, as the bare bands' conductivity masses, averaged over each edge's carriers at 300 K", "program": "The DFT code and BoltzTraP2 26.3.1", "known_error": "Without spin–orbit coupling, masses in compounds of Tl, Pb, Bi, Po or At can be far off, and in our tests on two lead chalcogenides were about four times the measured ones or more."}, "notes": ["A carrier's mass is the harmonic mean over directions.", "The distance to the next band is the least at one k-point, among the states within 0.1 eV of the edge.", "Spin–orbit coupling on its heavy atoms can change the masses markedly.", "Coordinates of k are in the reciprocal axes of the conventional cell.", "The remaining notes are on the crystal's structure and ground state.", "With spin–orbit coupling a gap in r²SCAN is usually too narrow, so it needn't be nearer the real one than the gap without."], "values": {"electron_mass_mₑ": 0.94, "electron_masses_by_direction_mₑ": {"along c": 0.84, "along b": 0.9, "along a": 1.1}, "electron_density_of_states_mass_mₑ": 1.9, "effective_density_of_conduction_states_at_300_K_per_cm3": 6.8e+19, "conduction_bottom_at": "zone-boundary point k = (0, 0.5, 0.5)", "distance_to_the_next_conduction_band_eV": 0.65, "hole_mass_mₑ": 2.1, "hole_masses_by_direction_mₑ": {"along c": 0.96, "along b": 5.1, "along a": 6.2}, "hole_density_of_states_mass_mₑ": 11, "effective_density_of_valence_states_at_300_K_per_cm3": 9.1e+20, "valence_top_at": "near k = (0.32, 0, 0.62)", "distance_to_the_next_valence_band_eV": 0.34}, "structure": {"cell": {"a": 5.9, "b": 7.218, "c": 7.317}, "sites": [["Bi", "2a", 0, 0, 0], ["Ga", "4c", 0.2466, 0, 0.4572], ["O", "2a", 0, 0, 0.2912], ["F", "2a", 0, 0, 0.6398], ["F", "2b", 0, 0.5, 0.1263], ["F", "2b", 0, 0.5, 0.7893], ["F", "8e", 0.2498, 0.2396, 0.9799]], "relaxed_in": "r²SCAN", "starting_structure": "a calculated one, made by putting other elements into a structure from the Materials Project or the Crystallography Open Database and relaxing it with the learned potential PET-OMat"}, "ground_state": {"method": "r²SCAN", "program": "dft", "energy_above_hull_meV_per_atom": 66, "magnetic_order": "none"}, "notes_on_the_results": {"notes": ["The remaining notes are on the crystal's structure and ground state.", "Without spin–orbit coupling, a wide gap in r²SCAN of an oxide of Bi is typically within about 10% of the measured edge of absorption."]}, "run_times": {"this_property": ["r²SCAN single point with band energies, 3 runs (11 atoms, 4×4×4 k-mesh): from 10 s (bands at 1 k-point) to 17 s (bands at 40 k-points) on 4 vCPUs (AMD EPYC), summing to 44 s.", "r²SCAN single point with band energies, 4 runs (11 atoms, 4×4×4 k-mesh): from 11 s (bands at 259 k-points) to 17 s (bands at 272 k-points) on 16 vCPUs (AMD EPYC), summing to 60 s.", "BoltzTraP2, band interpolation and Boltzmann transport (11 atoms, 4 bands, 598 irreducible k-points): 23 s on 4 vCPUs (AMD EPYC).", "Together these used 20 vCPU-minutes."]}}